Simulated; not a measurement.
{"formula": "Zr2Pd3Ga4", "space_group": "Cmce", "property": "plasma frequency and Fermi velocity", "method": {"name": "r²SCAN", "program": "The DFT code and BoltzTraP2 26.3.1", "known_error": "In our tests on 28 metals, its plasma frequencies missed the measured ones by 13% in the median and were mostly too high, most of all in the magnets Fe and FeSn, at 1.7 and 2.6 times the measured."}, "notes": ["BoltzTraP2 interpolated the bands from 2240 irreducible k-points. The sums over the Fermi surface are at 300 K, without spin–orbit coupling. The plasma frequency is Drude's, unscreened. All electrons are taken to have one mean free path λ, which isn't calculated. Correlations that make electrons heavier are left out."], "structure": {"cell": {"a": 5.54, "b": 14.785, "c": 7.299}, "sites": [["Zr", "8f", 0, 0.1002, 0.4007], ["Pd", "4a", 0, 0, 0], ["Pd", "8e", 0.25, 0.2652, 0.25], ["Ga", "8e", 0.25, 0.4373, 0.25], ["Ga", "8f", 0, 0.1742, 0.0235]], "relaxed_in": "r²SCAN", "starting_structure": "a calculated one from the Alexandria database"}, "values": {"plasma_frequency_eV": 2.98, "rms_fermi_velocity_1e5_m_per_s": 3.09, "resistivity_times_mean_free_path_1e-16_ohm_m2": 19.9, "lowest_plasma_frequency_eV": 2.65, "highest_plasma_frequency_eV": 3.46, "resistivity_times_mean_free_path_along_best_axis_1e-16_ohm_m2": 16.7, "resistivity_times_mean_free_path_along_worst_axis_1e-16_ohm_m2": 22.1}, "ground_state": {"method": "r²SCAN", "program": "dft", "energy_above_hull_meV_per_atom": 37, "magnetic_order": "none"}, "notes_on_the_results": {"notes": ["The plasma frequency is 3.46 eV along c, 2.76 along a and 2.65 along b, with a root mean square of 2.98. On their own k-mesh, these sums have 0.59 states per eV and atom at the Fermi level.", "The resistivity times λ is 16.7 × 10⁻¹⁶ Ω m² along c, 22.0 along a and 22.1 along b, with a harmonic mean of 19.9."]}, "run_times": {"this_property": ["r²SCAN single point with band energies, 11 runs (18 atoms, 160 k-points): from 20 s (bands at 60 k-points) to 98 s (bands at 320 k-points) on 16 vCPUs (Intel Xeon), summing to 12 min.", "BoltzTraP2, band interpolation and Boltzmann transport, 5 runs (18 atoms): from 3 s (8 bands, 60 irreducible k-points) to 29 s (12 bands, 2,240 irreducible k-points) on 4 vCPUs (AMD EPYC), summing to 45 s.", "Together these used 3.3 vCPU-hours."]}}